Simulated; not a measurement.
{"formula": "Ca3CdN", "space_group": "Pm-3m", "property": "band gap", "method": {"name": "HSE06, without phonons or spin–orbit coupling", "program": "dft", "known_error": "We have no test on such magnets, and in our tests on 44 magnetic insulators of 3d metals HSE06 missed the measured gap by 0.7 eV on average."}, "notes": ["Whether the gap is direct is judged in the zone of the magnetic cell, which is twice as large as the crystal's primitive cell and folds its bands.", "The remaining notes are on the crystal's structure and ground state.", "r²SCAN can choose the wrong magnetic order, or give one to a crystal that really has none."], "values": {"band_gap_eV": 0.47, "gap_type": "indirect", "least_direct_gap_eV": 0.56, "sizes_of_the_largest_moments_within_atomic_spheres_μB": {"Cd": 0.34}}, "structure": {"cell": {"a": 4.923}, "sites": [["Ca", "3c", 0, 0.5, 0.5], ["Cd", "1a", 0, 0, 0], ["N", "1b", 0.5, 0.5, 0.5]], "relaxed_in": "r²SCAN", "starting_structure": "a calculated one from the Alexandria database"}, "ground_state": {"method": "r²SCAN", "program": "dft", "energy_above_hull_meV_per_atom": 7, "band_gap_eV": 0.42, "magnetic_order": "antiferromagnetic"}, "run_times": {"this_property": ["HSE06 single point with band energies (10 atoms, 3×3×3 k-mesh, bands at 4 k-points, spin-polarised): 33 s on 16 vCPUs (Intel Xeon)."]}}